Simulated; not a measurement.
{"formula": "SmRh2", "space_group": "Fd-3m", "property": "relaxed structure and ground state", "method": {"name": "SCAN", "program": "VASP 6.6.1", "in_general": "The crystal is relaxed with density functional theory in VASP, a plane-wave PAW code, using SCAN, a meta-GGA functional, with spin. DFT starts from a learned potential's guess (PET-MAD or PET-OMat) where that lies near the starting structure, and from the starting structure too where the guess goes far. A few collinear magnetic orders are tried wherever a moment survives, and the relaxation keeps the starting symmetry unless such an order lowers it. All this is at 0 K, for perfectly ordered crystals, without zero-point energy, spin–orbit coupling, a Hubbard U or long-range dispersion forces. VASP gives the energies, forces and stresses, and our own optimiser moves the atoms and the cell, with the stress corrected for the finite cutoff.", "caveats": ["Holding 4f in the core can leave false steps in formation energy against La and Lu, which keep it in the valence. We haven't measured them in SCAN. A frozen 4f shell overstates the lanthanides' contraction. In our r²SCAN tests against measured cells, insulators' volumes were typically 2% too large with Pr or Nd and 1 to 2% too small with Dy to Tm, against 0.5% too large with Y, La or Lu.", "Our PAW files hold the 4f electrons of Sm in the core, as those of a trivalent ion, so its 4f moments and levels are left out unless a method treats that shell by name."]}, "notes": ["Sm is calculated as trivalent, with its 4f electrons held in the core, so their moment and levels are left out.", "Holding 4f in the core can leave false steps in formation energy against La and Lu, which keep it in the valence. We haven't measured them in SCAN. A frozen 4f shell overstates the lanthanides' contraction. In our r²SCAN tests against measured cells, insulators' volumes were typically 2% too large with Pr or Nd and 1 to 2% too small with Dy to Tm, against 0.5% too large with Y, La or Lu."], "structure": {"origin_choice": 2, "cell": {"a": 7.516}, "sites": [["Sm", "8a", 0.125, 0.125, 0.125], ["Rh", "16d", 0.5, 0.5, 0.5]], "relaxed_in": "SCAN", "starting_structure": "a measured one from the Crystallography Open Database", "before_relaxation": {"space_group": "Fd-3m", "origin_choice": 2, "cell": {"a": 7.54}, "sites": [["Sm", "8a", 0.125, 0.125, 0.125], ["Rh", "16d", 0.5, 0.5, 0.5]]}}, "values": {"volume_Å3_per_atom": 17.69, "density_g_per_cm3": 11.14, "formation_energy_eV_per_atom": -0.78, "band_gap_eV": 0.0, "magnetic_order_without_4f_moments": "none"}, "measured": ["Measured at an unlisted temperature: a = 7.540 Å (Zeitschrift für Metallkunde 64, 197, 1973; COD 1538084). The relaxed volume is 0.9% smaller."], "notes_on_the_results": {"notes": ["Relaxed SmRh₂: space group Fd-3m, 6 atoms in the primitive cell, 17.69 Å³ per atom, 11.14 g/cm³", "Neighbours: Sm has 12 Rh at 3.12 Å and 4 Sm at 3.25 Å. Rh has 6 Rh at 2.66 Å and 6 Sm at 3.12 Å [icosahedron].", "Formation energy: −0.780 eV per atom, from rhombohedral Sm (space group R-3m) and fcc Rh (space group Fm-3m).", "Magnetism: no moments. No lower state came from starting with parallel spins. Sm's 4f moment is left out, since its 4f electrons are held in the core.", "Band gap (SCAN): none, so it is a metal. The density of states at the Fermi level, averaged over about 0.1 eV, is 0.44 per eV per atom."]}, "run_times": {"this_calculation": ["The learned potential PET-OMat, first guess at the structure, which DFT may not use (6 atoms): 7 s on 4 vCPUs (AMD EPYC).", "VASP, SCAN single point, 4 runs (6 atoms): from 71 s (6×6×6 k-mesh, light settings) to 2.1 min (6×6×6 k-mesh, spin-polarised, light settings) on 4 vCPUs (AMD EPYC), summing to 6.3 min.", "The learned potential PET-OMat, finite-difference Hessian to precondition DFT's relaxation (6 atoms): 11 s on 4 vCPUs (AMD EPYC).", "VASP, SCAN relaxation (6 atoms, 6×6×6 k-mesh, 3 steps): 3.2 min on 4 vCPUs (AMD EPYC).", "VASP, SCAN single point with band energies (6 atoms, 432 k-points, bands at 45 k-points): 3.5 min on 4 vCPUs (AMD EPYC).", "Together these used 53 vCPU-minutes."]}}